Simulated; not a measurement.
{"formula": "Y2SiO5", "space_group": "P2_1/c", "property": "point defect", "of": {"defect": "interstitial Si"}, "method": {"name": "r²SCAN supercell at one k-point, searched from several starting structures in PBEsol, relaxed in VASP, given its energies by single points in our DFT code, corrected for its size, and set against HSE06's band edges", "program": "VASP 6.6.1 for the supercells' structures, with our DFT code for their energies, our DFT code for the band edges and the permittivity, and pydefect 0.10.1 for the correction", "known_error": "This sort of defect wasn't checked systematically, but donors' levels deeper than 0.1 eV were 0.4 eV from measured ones on average, and anion vacancies' 0.6 eV; formation energies were 0.5 eV off for Schottky and Frenkel pairs, nearly all in halides, and a like calculation of neutral oxygen vacancies was 0.8 eV off. All those tests but the oxygen vacancies' had VASP's energies for the supercells, and not our DFT code's. The cells weren't relaxed again in our DFT code, which would usually change the energies only slightly. A capture's relaxation and emission peak are more sensitive to that."}, "notes": ["Charges from +4 to −4 were calculated, in a supercell of 64 atoms whose images lie 9.6 Å apart. There, at one mean-value k-point, away from Γ, VASP relaxed 30 defect structures with PBEsol, and then, with r²SCAN, the best at each charge that the defect held. A relaxation stops, often at its first step in the second functional, once it is predicted to gain under 4 meV more in the first or 8 meV in the second, and that gain is counted. One that runs out of steps may have up to 50 meV left. The size correction (after Kumagai and Oba) uses a static permittivity of 12.0 to 13.8 by axis.", "The remaining notes are on the crystal's structure and ground state.", "The gap in r²SCAN is typically 20 to 30% too narrow, by our tests."], "caution": "Some of these results are doubtful; see the notes after them.", "structure": {"cell": {"a": 9.051, "b": 6.872, "c": 6.689, "beta": 106.13}, "sites": [["Y", "4e", 0.0268, 0.1253, 0.2325], ["Y", "4e", 0.3763, 0.1394, 0.0621], ["Si", "4e", 0.2995, 0.5884, 0.0277], ["O", "4e", 0.1153, 0.6352, 0.9922], ["O", "4e", 0.1139, 0.119, 0.94], ["O", "4e", 0.292, 0.0713, 0.3404], ["O", "4e", 0.3747, 0.0487, 0.728], ["O", "4e", 0.3961, 0.7188, 0.5216]], "relaxed_in": "r²SCAN", "starting_structure": "a calculated one from the Open Quantum Materials Database"}, "values": {"host_band_gap_eV": 6.52, "stable_charges": [4, 2, -2, -3, -4], "further_charges_may_be_stable": true, "transition_levels": [{"charges": "+4/+2", "above_valence_band_eV": 3.29, "below_conduction_band_eV": 3.22}, {"charges": "+2/-2", "above_valence_band_eV": 4.92, "below_conduction_band_eV": 1.6}, {"charges": "-2/-3", "above_valence_band_eV": 6.04, "below_conduction_band_eV": 0.48}, {"charges": "-3/-4", "above_valence_band_eV": 6.28, "below_conduction_band_eV": 0.24}], "formation_energy_with_fermi_level_at_valence_band_top_eV": {"+4": -10.38, "+3": -6.39, "+2": -3.79, "+1": 1.6, "0": 6.46, "-1": 11.05, "-2": 15.89, "-3": 21.93, "-4": null}, "formation_energy_with_fermi_level_in_mid_gap_eV": 2.66, "growth_for_these_energies": {"favours_the_defect": "most", "chemical_potentials_from_elements_at_0_K_eV": {"Si": 0.0}, "in_equilibrium_with": ["elemental Si"]}, "opposite_growth": {"chemical_potentials_from_elements_at_0_K_eV": {"Si": -7.6}, "in_equilibrium_with": ["O₂ gas at 1000 K and 1 bar", "solid Y₂O₃ from the Materials Project"], "adds_to_formation_energy_eV": 7.6}, "unpaired_electrons": {"+4": 0, "+2": 0, "-2": 0, "-3": 1, "-4": 0}, "capture_of_a_carrier": {"charge_before": -2, "captures": "hole", "zero_phonon_line_eV": 4.84, "relaxation_energy_eV": 1.03, "mean_phonon_energy_meV": 58, "huang_rhys_factor": 17.7, "classical_barrier_to_nonradiative_capture_eV": 3.51, "emission_peak_if_radiative_eV": 3.81, "emission_width_at_300_K_eV": 0.64}}, "ground_state": {"method": "r²SCAN", "program": "our DFT code", "energy_above_hull_meV_per_atom": 12, "magnetic_order": "none"}, "notes_on_the_results": {"notes": ["Aligned by the mean electrostatic potential, HSE06's valence-band top lies 0.80 eV below r²SCAN's, and its conduction-band bottom 0.31 eV above r²SCAN's, whose gap is 5.41 eV with the supercell's settings. Unless it is said below, a deep level stays put while those edges move, so its depth changes by that edge's shift.", "The formation energies and levels are from single points in our DFT code with r²SCAN, at the same k-point, on the structures that VASP relaxed: the perfect cell's and the defect's at charges of +4, +3, +2, +1, 0, −1, −2, −3 and −4. The elements' energies are our DFT code's too, as the chemical potentials are. The structures, the spins, the orbitals that decide which states count and the relaxation that follows a capture are VASP's. So are r²SCAN's own gap and band edges above, and the energy by which the perfect crystal traps a carrier, which therefore compares only roughly with the energies here.", "The level (+4/+2) takes more than one electron at once (negative U), and there the charge +3 lies 0.69 eV higher. The level (+2/−2) takes more than one electron at once (negative U), and there the charge +1 lies 0.47 eV higher, 0 lies 0.40 eV higher and −1 lies 0.08 eV higher.", "At a charge of +2, it has 3 O at 1.68 to 1.74 Å, and 2 O atoms have moved 0.6 to 0.8 Å off their sites. At a charge of +4, it has 4 O at 1.60 to 1.65 Å, and one Y atom has moved 1.1 Å away from it. At a charge of −2, it has 1 O at 1.76 Å and 1 Si at 2.13 Å, and one O atom has moved 1.9 Å away from it. At a charge of −3, with one unpaired electron and 58% of the atoms' spin on two Y, it has 1 O at 1.81 Å and 1 Si at 2.15 Å, and one O atom has moved 2.1 Å away from it. At a charge of −4, it has 1 Si at 2.17 Å and 5 Y at 2.66 to 3.10 Å, and 2 O atoms have moved 1.7 to 1.8 Å away from it.", "At a charge of 0 it or the atoms near it can rearrange, but the best such structure that was found misses being stable by 0.40 eV where it comes nearest: it has 2 O at 1.77 to 1.85 Å, and one Y atom has moved 1.2 Å away from it.", "At a charge of −2 the defect can capture a hole from the valence-band top, which frees 4.84 eV. The atoms then move, by 3.7 amu^½ Å in mass-weighted distance, and give 1.03 eV to phonons, so the emission peaks at 3.81 eV. Of that relaxation, 0.43 eV is the correction for the cell's size, mostly for the ions' polarisation beyond it. The motion and its forces are only those within the cell. By the forces that set off that motion, the phonons' mean energy is 58 meV, and so the Huang–Rhys factor is 18. That makes the band 0.58 eV wide at half its height in the cold, and 0.64 eV at 300 K. The two states' parabolas cross 3.5 eV up, which is the classical barrier to capture without light. Any error in HSE06's gap passes into these energies. This capture is at the level (−1/−2), 4.84 eV above the valence-band top and 1.68 eV below the conduction-band bottom. That isn't among the levels above, since the state at a charge of −1 misses being stable by 0.08 eV where it comes nearest. In that state, with one unpaired electron and 34% of the atoms' spin on one Si, it has 1 O at 1.71 Å, and one O atom has moved 1.8 Å away from it. Stiff modes rule the phonons' mean energy, so the Huang–Rhys factor is a lower bound. The hole is taken from its band's edge, though by this method it first traps itself in this crystal, by 0.96 eV, which would lower the zero-phonon line by as much. In our tests in GaN, this method's emission peaks were 0.15 to 0.9 eV too low.", "At a charge of +4 at least one starting structure didn't settle, or rearranged the whole cell, and is left out. That near the conduction-band bottom, and at so high a charge, (−3/−4) may not lie in the gap at all, given the error of the correction for the cell's size.", "Where this defect's charge is +4, −2, −3 or −4, an atom has left its site, or a carrier lies some way off, so the defect has no clear centre. The size correction's point charge is then put at whichever of several places, among the defect's parts, makes the correction largest. One point charge describes so extended a defect only roughly, so those energies and their levels are less sure.", "O₂ is taken as no richer than at 1000 K and 1 bar, and all else is at 0 K. With the Fermi level less than 2.59 eV above the valence-band top its energy is below zero, so it would form until it had pushed the Fermi level back.", "The size correction reaches 3.2 eV, so the energy at a charge of +4, +3 and −4 is less sure. The level (−3/−4) lies inside r²SCAN's own conduction band, and would leave the gap if it moved with that edge to HSE06's. By this method, the last electron at a charge of −3 and −4 is bound hardly more deeply, if at all, than one that traps itself in the perfect crystal, which gains 0.55 eV with its self-interaction avoided. So it may belong or pass to the host, and those charges may not be stable. Each charge's spin was chosen in PBEsol, at a k-point that splits degenerate levels, so a higher one may be the true one. Only its likeliest places were calculated, so a lower one may have been missed. At a charge of −3 it has pushed one O so far that it may have taken that atom's site, and left that atom as the interstitial. The two may then cost less apart. Only the nearest neighbours are listed, so longer bonds may be left out. HSE06 often makes so wide a gap too narrow, by a few tenths of an eV or, in the widest, by over 2 eV, so levels may lie further from one edge or both than is given, and one just inside the true gap may be missed. The edges' error also passes into the formation energies of charged states, and of those with a shallow or localised carrier.", "At one or more charges, the potentials at the distant atoms, on which the correction for the supercell's size is aligned, disagree among themselves. So that correction is unusually uncertain there, and the values that it's likeliest to spoil aren't given.", "The remaining notes are on the crystal's structure and ground state.", "The crystal lies 12 meV per atom above another structure of this formula, a measured one (COD 1542007) in space group C2/c."]}, "run_times": {"this_property": ["Our DFT code, r²SCAN single point, 11 runs: from 12 s (32 atoms, 24 k-points) to 48 s (65 atoms, 1 k-point, spin-polarised, charged cell) on 4 vCPUs, summing to 5.1 min.", "Our DFT code, HSE06 single point with band energies (32 atoms, 18 k-points, bands at 2 k-points): 91 s on 16 vCPUs (AMD EPYC).", "Our DFT code, r²SCAN single point with band energies (32 atoms, 54 k-points, bands at 4 k-points): 13 s on 16 vCPUs (AMD EPYC).", "Our DFT code, r²SCAN DFPT Γ-point phonons, permittivity and Born charges with their ground state (32 atoms, 24 k-points, further k-points of its own for the field's response): 72 s on 16 vCPUs (AMD EPYC).", "pydefect, finite-size charge corrections, 36 runs: 2 to 3 s each on 4 vCPUs (AMD EPYC), summing to 87 s.", "Its runs, timed or not, include those on the perfect crystal, and any on an element, but not those behind its hull of competing phases."]}}